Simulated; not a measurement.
{"formula": "ZrFeP", "space_group": "P-62m", "property": "Bader charges", "method": {"name": "r²SCAN, with Bader's analysis of the density", "program": "our DFT code", "known_error": "In our tests on over 100 crystals, our DFT code's and VASP's mean charges of an element differed by 0.01 e in the median, and by about 0.3 e at most, in perchlorates, where our DFT code's match a calculation with all the electrons."}, "notes": ["Sites are numbered by element in the order of the structure's list, and are given only where an element's atoms differ by 0.05 e or more.", "A Bader charge is not an oxidation state: in a salt it's usually smaller, and in an alloy it also counts how the atoms share the space.", "Our own script averages the atoms' charges, and gives any maximum of the density on a bond between two like atoms of a non-metal or metalloid to those atoms.", "Electrons between the atoms, as in an electride, count as an atom's unless the density has a maximum there.", "The remaining notes are on the crystal's structure and ground state.", "r²SCAN puts the magnetic metals Cr, Fe and Co too low in energy beside many of their compounds, so one that has been made can seem unstable, most of all where that element is among its competing phases.", "r²SCAN can give a metal moments that are too large, or that the real one lacks, and can choose the wrong order."], "caution": "The crystal's structure or ground state is in some doubt; see the notes after the results.", "values": {"mean_charges_e": {"Zr": 1.56, "Fe": 0.01, "P": -1.57}, "charges_of_unlike_sites_e": {"P1": -1.38, "P2": -1.66}, "mean_basin_volumes_Å3": {"Zr": 12.9, "Fe": 12.6, "P": 17.9}}, "structure": {"cell": {"a": 6.508, "c": 3.556}, "sites": [["Zr", "3f", 0.4063, 0, 0], ["Fe", "3g", 0.7514, 0, 0.5], ["P", "1a", 0, 0, 0], ["P", "2d", "1/3", "2/3", 0.5]], "relaxed_in": "r²SCAN", "starting_structure": "a calculated one from the Open Quantum Materials Database"}, "ground_state": {"method": "r²SCAN", "program": "our DFT code", "energy_above_hull_meV_per_atom": 22, "magnetic_order": "antiferromagnetic"}, "notes_on_the_results": {"notes": ["The remaining notes are on the crystal's structure and ground state.", "A non-collinear magnetic order, of which none was calculated, is likely to be lower.", "In its magnetic order, a distortion strains the crystal by up to 0.3% and shifts atoms by up to 0.02 Å, which is averaged out in the structure that is given."]}, "run_times": {"this_property": ["Our DFT code, r²SCAN single point with Bader charges (18 atoms, 360 k-points, spin-polarised): 73 s on 16 vCPUs (Intel Xeon)."]}}